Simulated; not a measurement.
{"formula": "AgScTe2", "space_group": "P-3m1", "property": "phonon spectrum", "method": {"name": "harmonic phonons by finite displacements in r²SCAN+rVV10", "program": "The DFT code for the forces and phonopy 4.13 for the interpolation, with our own scripts for the force constants and sums", "known_error": "In our tests of r²SCAN on insulators without moments, the highest optical frequency at Γ, without any longitudinal shift, was typically 1.3% from the measured one (91 crystals) and the entropy at 298 K 1.2% (62), with nine in ten within about 6 and 4%, but one soft polar mode was 30% too low."}, "notes": ["The force constants are from frozen waves at 8 distinct wavevectors, on a superlattice that is at least 13 Å across.", "The LO–TO splitting is from Born charges and ε∞ found by perturbation theory with r²SCAN.", "The optical frequencies at Γ are without the shift of the longitudinal modes.", "The sums over the modes are given whether or not the crystal survives to each temperature, and leave out anharmonicity and thermal expansion.", "An instability between the calculated wavevectors could be missed, as could a weak one to a uniform strain.", "The Debye temperature is that of a Debye spectrum with the same mean frequency, and can lie far from the usual one, which rests on the sound waves.", "The dispersion's lines are in the reciprocal axes of the conventional cell, and run from Γ up to the wave that doubles the primitive cell. A point with * is interpolated, which is least sure for the lowest branches, and can make a real mode imaginary. At ζ = 0 the longitudinal modes have their shift for that direction.", "The values leave out spin–orbit coupling.", "The remaining notes are on the crystal's structure and ground state.", "r²SCAN+rVV10 puts Cu's and Ag's filled d levels too high, so such a compound's gap is typically 0.6 to 1.1 eV too narrow, and can close.", "With spin–orbit coupling a gap in r²SCAN+rVV10 is usually too narrow, so it needn't be nearer the real one than the gap without."], "values": {"has_imaginary_modes": false, "highest_frequency_cm-1": 252, "optical_frequencies_at_gamma_cm-1": [60, 60, 81, 101, 101, 133, 164, 164, 233], "highest_longitudinal_frequency_at_gamma_cm-1": 251, "frequencies_at_zone_boundary_cm-1": {"M": [36, 47, 52, 95, 95, 99, 101, 107, 135, 156, 173, 228], "A": [37, 37, 44, 44, 74, 79, 103, 103, 123, 165, 165, 252], "L": [46, 55, 66, 70, 77, 105, 108, 109, 141, 156, 175, 223]}, "dispersion_cm-1": {"(ζ, 0, 0)": {"ζ = 0": [0, 0, 0, 60, 62, 81, 101, 101, 133, 164, 220, 233], "ζ = 1/8*": [22, 22, 39, 63, 64, 75, 102, 110, 131, 166, 218, 226], "ζ = 1/4*": [34, 41, 56, 69, 72, 85, 103, 120, 128, 166, 197, 225], "ζ = 3/8*": [36, 47, 55, 79, 85, 100, 104, 119, 128, 160, 178, 227], "ζ = 1/2": [36, 47, 52, 95, 95, 99, 101, 107, 135, 156, 173, 228]}, "(ζ, ζ, 0)": {"ζ = 0": [0, 0, 0, 60, 62, 81, 101, 101, 133, 164, 220, 233], "ζ = 1/6": [39, 49, 54, 62, 82, 92, 106, 118, 126, 167, 201, 215], "ζ = 1/4*": [47, 54, 55, 75, 98, 100, 109, 117, 129, 169, 190, 205], "ζ = 1/3": [48, 56, 56, 91, 91, 97, 119, 119, 132, 174, 191, 191], "ζ = 1/2": [36, 47, 52, 95, 95, 99, 101, 107, 135, 156, 173, 228]}, "(0, 0, ζ)": {"ζ = 0": [0, 0, 0, 60, 60, 92, 101, 101, 133, 164, 164, 251], "ζ = 1/8*": [11, 11, 23, 58, 58, 92, 101, 101, 131, 165, 165, 251], "ζ = 1/4*": [22, 22, 44, 55, 55, 90, 102, 102, 128, 165, 165, 251], "ζ = 3/8*": [31, 31, 49, 49, 62, 86, 102, 102, 125, 165, 165, 252], "ζ = 1/2": [37, 37, 44, 44, 74, 79, 103, 103, 123, 165, 165, 252]}}, "density_of_states": {"bin_width_cm-1": 20, "percent_of_modes": [0, 4, 21, 9, 13, 18, 9, 1, 10, 5, 5, 3, 0]}, "mean_frequency_cm-1": 110, "mean_frequency_by_element_cm-1": {"Ag": 60, "Sc": 172, "Te": 103}, "debye_temperature_of_the_mean_frequency_K": 210, "widest_gap_cm-1": 15, "branch_groups": [{"branches": 9, "range_cm-1": [0, 141], "kinetic_energy_percent": {"Te": 61, "Ag": 33}}, {"branches": 3, "range_cm-1": [156, 252], "kinetic_energy_percent": {"Sc": 83, "Te": 17}}], "zero_point_energy_meV_per_atom": 20.4, "vibrational_free_energy_meV_per_atom": {"50 K": 19, "100 K": 11, "200 K": -18, "298 K": -59, "600 K": -228, "1000 K": -513}, "vibrational_entropy_J_per_K_mol_atoms": {"50 K": 8.3, "100 K": 19.8, "200 K": 35.1, "298 K": 44.6, "600 K": 61.8, "1000 K": 74.5}, "isochoric_heat_capacity_J_per_K_mol_atoms": {"50 K": 12.8, "100 K": 19.9, "200 K": 23.4, "298 K": 24.2, "600 K": 24.8, "1000 K": 24.9}, "isochoric_specific_heat_at_298_K_J_per_g_K": 0.238, "mean_on_site_force_constant_N_per_m": {"Ag": 27, "Sc": 85, "Te": 90}, "rms_displacement_along_one_axis_at_298_K_Å": {"Ag": 0.161, "Sc": 0.107, "Te": 0.1}, "rms_displacement_along_one_axis_at_0_K_Å": {"Ag": 0.054, "Sc": 0.051, "Te": 0.039}, "rms_displacement_by_axis_at_298_K_Å": {"Ag": {"c": 0.146, "perpendicular to c": 0.167}, "Sc": {"c": 0.106, "perpendicular to c": 0.108}, "Te": {"c": 0.104, "perpendicular to c": 0.098}}}, "structure": {"cell": {"a": 4.185, "c": 6.857}, "sites": [["Ag", "1a", 0, 0, 0], ["Sc", "1b", 0, 0, 0.5], ["Te", "2d", "1/3", "2/3", 0.2563]], "relaxed_in": "r²SCAN+rVV10", "starting_structure": "a calculated one from the Alexandria database"}, "ground_state": {"method": "r²SCAN+rVV10", "program": "dft", "energy_above_hull_meV_per_atom": 4, "magnetic_order": "none"}, "notes_on_the_results": {"notes": ["The zone's boundary is listed only where a wave doubles the cell. The softest mode there has 75% of its kinetic energy on Ag and 21% on Te, and moves the atoms mostly perpendicular to c. Ag moves furthest."]}, "run_times": {"this_property": ["r²SCAN+rVV10 single point (4 atoms, 648 k-points): 16 s on 4 vCPUs (Intel Xeon).", "r²SCAN+rVV10 single point, 30 runs: from 7 s (4 atoms, 648 k-points) to 2.3 min (24 atoms, 108 k-points) on 16 vCPUs, summing to 24 min.", "r²SCAN DFPT permittivity and Born charges with their ground state (4 atoms, 288 k-points, 972-point k-mesh for the density and further k-points of its own for the field's response): 1.9 min on 4 vCPUs (AMD EPYC).", "phonopy, phonon spectrum and thermal properties from given force constants (4 atoms): 2 s on 4 vCPUs (AMD EPYC).", "phonopy, phonon density of states from given force constants (4 atoms): 2 s on 4 vCPUs (AMD EPYC).", "phonopy, phonon dispersion from given force constants (4 atoms): 2 s on 4 vCPUs (AMD EPYC).", "Together these used 6.5 vCPU-hours."]}}